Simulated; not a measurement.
{"formula": "CaScRh2", "space_group": "P4/mmm", "property": "orbital make-up of the electronic states", "method": {"name": "r²SCAN, with Löwdin's projections of the states", "program": "our DFT code", "known_error": "In our tests on 61 crystals, our DFT code and VASP agreed within 0.05 eV on a centre and 1 point on a share nine times in ten, but another choice of orbitals often changes a share by 10 to 60% of itself, and typically moves a centre by 0.1 eV, or by 0.3 for an early metal's d and 0.7 for a metal's p."}, "notes": ["Our DFT code projects the states on free atoms' orbitals, made orthogonal by Löwdin's method, and our own script averages over energy, so counts and shares are approximate.", "A shell's centre is the mean energy of the middle 80% of its filled states, over all its element's atoms, and its marks are the means around their 10% and 90% points. Its count includes its share of the bonds, so a formally empty shell has one too.", "Energies are from the Fermi level, and states are counted down to −12 eV, or −17 for Sc 3d. A shell may have gaps between its marks, so its centre is a mean and needn't be a level. Weight in a distant band can pull a mark far out, and the centre too.", "Densities of states are of both spins, and are converged to about 5%, except beside narrow peaks and in dips. Those at the Fermi level are averaged over about 0.1 eV, so beside a steep edge they take in its tail.", "The rest of the states lies in shells that aren't named, such as most elements' outer s, or in no orbital, as between the atoms. Most metals' empty p shells aren't projected on, so their neighbours' counts and shares take in part of that weight.", "The empty d shell of Ca is projected on for the shares, and not for the counts.", "The d shells of Ca and Sc are wide enough to take in part of the neighbours' states, so their weight in the filled states and at the Fermi level can be too high."], "structure": {"cell": {"a": 3.255, "c": 6.808}, "sites": [["Ca", "1a", 0, 0, 0], ["Sc", "1b", 0, 0, 0.5], ["Rh", "2h", 0.5, 0.5, 0.2799]], "relaxed_in": "r²SCAN", "starting_structure": "a calculated one from the Alexandria database"}, "values": {"filled_shells": {"Sc 3d": {"electrons_per_atom": 1.7, "centre_eV": -2.37, "lower_mark_eV": -3.5, "upper_mark_eV": -0.7}, "Rh 4d": {"electrons_per_atom": 8.7, "centre_eV": -2.1, "lower_mark_eV": -3.2, "upper_mark_eV": -1.0}}, "states_at_the_fermi_level_per_eV_per_atom": 0.34, "mean_states_per_eV_per_atom_in_ranges_from_the_fermi_level": {"−1.5 to 0 eV": 1.03, "−0.3 to 0 eV": 0.4, "0 to 0.3 eV": 0.35, "0 to 1.5 eV": 0.44}, "shares_at_the_fermi_level_percent": {"Rh 4d": 32, "Sc 3d": 21, "Ca 3d": 15, "the rest": 33}, "states_at_the_fermi_level_per_eV_per_atom_of_its_element": {"Ca 3d": 0.21, "Sc 3d": 0.28, "Rh 4d": 0.21}}, "ground_state": {"method": "r²SCAN", "program": "our DFT code", "energy_above_hull_meV_per_atom": 20, "magnetic_order": "none"}, "notes_on_the_results": {"notes": ["Within 1.5 eV of the Fermi level the density of states, per eV and atom and averaged over about 0.1 eV, is highest (2.12) at −1.40 eV. Within 1.5 eV of the Fermi level it is lowest (0.33) at +0.65 eV."]}, "run_times": {"this_property": ["Our DFT code, r²SCAN single point with density of states, 2 runs (4 atoms, 605 k-points, 4,000-point k-mesh for the density of states): 19 to 23 s each on 4 vCPUs (AMD EPYC).", "Of these, the runs added for the analysis of the shells (methods run: r²SCAN) used 92 vCPU-seconds.", "Of these, the runs added for the analysis of the Fermi level (methods run: r²SCAN) used 76 vCPU-seconds.", "A calculation may also rest on runs that weren't added for it."]}}